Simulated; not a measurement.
{"formula": "Li4FeAsO6", "space_group": "C2", "property": "magnetic ground state among collinear orders", "method": {"name": "r²SCAN+U (U = 2.5 eV on Fe)", "program": "dft", "known_error": "On oxides and halides with a U in our tests, it told rightly whether a magnet has a net moment or is an antiferromagnet in 158 of 184, missed measured ordered moments by 0.3 μB on average, and gave an order to 10 of 11 that really have none. Its competing phases and elements may have used any of our builds. Put on one zero, their energies agreed within 0.13 meV per atom in nine of ten, but about one magnetic run in fifty ended in another state."}, "notes": ["The moments are spins alone, and a site's is that within a sphere whose radius is about 0.4 of its atom's shortest bond.", "A label such as O1 counts that element's sites, in the structure's order.", "In our tests on oxides, the gap in r²SCAN with a U missed measured ones by 0.5 eV on average, and was about as often too wide as too narrow."], "caution": "Some of these results are doubtful; see the notes after them.", "structure": {"cell": {"a": 5.026, "b": 8.692, "c": 5.044, "beta": 109.71}, "sites": [["Li", "2a", 0, 0, 0], ["Li", "2a", 0, 0.3254, 0], ["Li", "2a", 0, 0.6482, 0], ["Li", "2b", 0, 0.1599, 0.5], ["Fe", "2b", 0, 0.8261, 0.5], ["As", "2b", 0, 0.4922, 0.5], ["O", "4c", 0.2164, 0.647, 0.727], ["O", "4c", 0.2273, 0.4872, 0.2804], ["O", "4c", 0.2352, 0.3454, 0.7259]], "relaxed_in": "r²SCAN+U (U = 2.5 eV on Fe)", "starting_structure": "a calculated one from the Open Quantum Materials Database"}, "values": {"magnetic_order": "antiferromagnetic", "kind_of_order_is_decided_in_this_method": true, "net_moment_μB_per_formula_unit": 0.0, "site_moments_μB": {"Fe": [3.98, -3.98], "O1": [0.1, -0.1], "O2": [0.1, -0.1], "O3": [0.1, -0.1]}, "list_of_orders": [{"order": "the ground state's order (spins opposed in 2/3 of the Fe–Fe pairs at 5.02 Å, none at 5.04 Å and all at 5.80 Å)", "energy_meV_per_magnetic_atom": -1.8}, {"order": "spins opposed in 2/3 of the Fe–Fe pairs at 5.02 Å, all at 5.04 Å and all at 5.80 Å", "energy_meV_per_magnetic_atom": -1.6}, {"order": "spins opposed in 2/3 of the Fe–Fe pairs at 5.02 Å, none at 5.04 Å and none at 5.80 Å", "energy_meV_per_magnetic_atom": -1.6}, {"order": "spins opposed in 2/3 of the Fe–Fe pairs at 5.02 Å, all at 5.04 Å and none at 5.80 Å", "energy_meV_per_magnetic_atom": -1.1}, {"order": "parallel spins", "energy_meV_per_magnetic_atom": 0}]}, "ground_state": {"method": "r²SCAN+U", "program": "dft", "energy_above_hull_meV_per_atom": 72}, "notes_on_the_results": {"notes": ["By their coarse meshes of k-points, the list's energies can be several meV off.", "Spins are opposed in 2/3 of the Fe–Fe pairs at 5.02 Å and in none at 5.04 Å. The spins form alternating (110) layers, 4.2 Å apart.", "This is the lowest state found from seven collinear starts. The list's distances and energies, per Fe, are from rougher runs with fewer k-points, on the structure relaxed from parallel spins. With the full k-points, and relaxed only where that promised a gain, this state lies 1.8 meV per Fe below parallel spins. Relaxing this order promised next to no gain, so its structure is the one to which the parallel start relaxed. The list leaves out further states, from −0.5 up."]}}